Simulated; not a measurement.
{"formula": "ZrHSCl", "space_group": "R3m", "property": "effective masses", "method": {"name": "r²SCAN+rVV10 without spin–orbit coupling or phonons, as the bare bands' conductivity masses, averaged over each edge's carriers at 300 K", "program": "The DFT code and BoltzTraP2 26.3.1", "known_error": "In our tests against HSE06 with spin–orbit coupling, r²SCAN's mean masses were 8% off for the electrons of 12 semiconductors and 13% off for the holes of nine, which were mostly too light."}, "notes": ["A carrier's mass is the harmonic mean over directions.", "The distance to the next band is the least at one k-point, among the states within 0.1 eV of the edge.", "Coordinates of k are in the reciprocal axes of the conventional cell.", "The remaining notes are on the crystal's structure and ground state.", "The gap in r²SCAN+rVV10 is typically 20 to 30% too narrow, by our tests."], "structure": {"cell": {"a": 3.5, "c": 19.222}, "sites": [["Zr", "3a", 0, 0, 0], ["H", "3a", 0, 0, 0.3382], ["S", "3a", 0, 0, 0.5838], ["Cl", "3a", 0, 0, 0.7595]], "relaxed_in": "r²SCAN+rVV10", "starting_structure": "a calculated one from the Alexandria database"}, "values": {"electron_mass_mₑ": 1.4, "electron_masses_by_direction_mₑ": {"in the ab plane": 1.9, "along c": 0.96}, "electron_density_of_states_mass_mₑ": 4.6, "effective_density_of_conduction_states_at_300_K_per_cm3": 2.4e+20, "conduction_bottom_at": "near k = (0.17, 0, 0.17)", "distance_to_the_next_conduction_band_eV": 0.13, "hole_mass_mₑ": 0.96, "hole_masses_by_direction_mₑ": {"in the ab plane": 0.67, "along c": 6.4}, "hole_density_of_states_mass_mₑ": 5.7, "effective_density_of_valence_states_at_300_K_per_cm3": 3.4e+20, "valence_top_at": "near k = (0.09, 0.03, 1.31)", "distance_to_the_next_valence_band_eV": 1.18}, "ground_state": {"method": "r²SCAN+rVV10", "program": "dft", "energy_above_hull_meV_per_atom": 0, "magnetic_order": "none"}, "run_times": {"this_property": ["r²SCAN+rVV10 single point with band energies, 6 runs (4 atoms, 196 k-points): from 5 s (bands at 2 k-points) to 10 s (bands at 320 k-points) on 4 vCPUs (Intel Xeon), summing to 48 s.", "BoltzTraP2, band interpolation and Boltzmann transport (4 atoms, 4 bands, 558 irreducible k-points): 11 s on 4 vCPUs (AMD EPYC).", "Together these used 3.9 vCPU-minutes."]}}